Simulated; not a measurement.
{"formula": "TaVCSe2", "space_group": "P3m1", "property": "one free layer's structure and bands, and the energy to peel it off the crystal", "method": {"name": "r²SCAN+rVV10", "program": "dft", "known_error": "Layers with moments or a Hubbard U are all but untested against measurement, and in our tests of r²SCAN+rVV10 on others its exfoliation energies lay within the wide scatter of measurements for three crystals and 35% under the one measurement for a fourth, and of gapless layers only graphene has been compared, whose work function it put 0.3 eV too low."}, "notes": ["The layer is polar, so its work functions are for its lower face and then its upper one, by the heights in its structure.", "The layer's values leave out spin–orbit coupling.", "The free layer keeps the order of spins that it has within the crystal, and no other was tried.", "r²SCAN can give a metal moments that the real one lacks, so the layer's may be false, and so may the bands that it has with them.", "The shortest contact between the crystal's layers is Se–Se.", "The layer was relaxed with about 14 Å of vacuum between its images, keeping its symmetry, and wasn't tested for distortions or unstable vibrations. Its cell is converged to about 0.3% by its stress, with any steps made between relaxations in fixed cells.", "The space group and the ground state are the bulk crystal's, as are the sizes of the errors in the later notes, though their warnings about the method hold for the layer too."], "caution": "Some of these results are doubtful; see the notes after them.", "structure": {"free_layer": {"layer_group_in_its_standard_setting": "p3m1", "cell": {"a": 3.23, "b": 5.604, "gamma": 90.0}, "columns": ["element", "x", "y", "height_Å", "moment_within_its_sphere_μB"], "atoms": [["Ta", 0.0, 0.3333, -1.033, -0.02], ["Ta", 0.5, 0.8333, -1.033, 0.02], ["V", 0.0, 0.6674, 1.166, 0.28], ["V", 0.5, 0.1674, 1.166, -0.28], ["C", 0.0, 0.0005, 0.131, 0.0], ["C", 0.5, 0.5005, 0.131, 0.0], ["Se", 0.0, 0.6671, -2.84, 0.0], ["Se", 0.5, 0.1671, -2.84, 0.0], ["Se", 0.0, 0.3335, 2.84, 0.0], ["Se", 0.5, 0.8335, 2.84, 0.0]], "relaxed_in": "r²SCAN+rVV10"}, "bulk_crystal": {"cell": {"a": 3.233, "c": 8.923}, "sites": [["Ta", "1a", 0, 0, 0], ["V", "1b", "1/3", "2/3", 0.2467], ["C", "1c", "2/3", "1/3", 0.1306], ["Se", "1a", 0, 0, 0.4341], ["Se", "1b", "1/3", "2/3", 0.7975]], "relaxed_in": "r²SCAN+rVV10", "starting_structure": "a calculated one from the Open Quantum Materials Database"}}, "values": {"exfoliation_energy_meV_per_Å2": 25.9, "exfoliation_energy_meV_per_atom": 47, "layer_band_gap_eV": 0.0, "layer_states_at_fermi_level_per_eV_per_atom": 0.2, "layer_band_overlap_eV": 0.23, "layer_work_function_eV": [4.98, 5.34], "layer_step_in_vacuum_level_eV": 0.36, "layer_magnetic_order": "antiferromagnetic", "layer_thickness_between_outermost_nuclei_Å": 5.68, "layer_strain_when_freed_percent": 0.0, "layer_spacing_in_the_crystal_Å": 8.92, "shortest_contact_between_layers_Å": 3.74}, "ground_state": {"method": "r²SCAN+rVV10", "program": "dft", "energy_above_hull_meV_per_atom": 71, "magnetic_order": "antiferromagnetic", "kind_of_order_is_decided_in_this_method": false}, "notes_on_the_results": {"notes": ["The layer's bands overlap only slightly, and the method makes gaps too narrow, so the real layer may have one.", "The cell given is the layer's magnetic one, with 2 times the area of its chemical cell.", "The remaining notes are on the crystal's structure and ground state.", "The magnetic order is undecided, since the lowest states are too close to rank with confidence. DFT often gives a metal weak moments that the real one lacks, so this one's may not be real."]}, "run_times": {"this_property": ["r²SCAN+rVV10 single point, 8 runs (10 atoms, spin-polarised): from 18 s (170 k-points, cell with vacuum) to 98 s (1,360 k-points) on 16 vCPUs (AMD EPYC), summing to 6.7 min.", "r²SCAN+rVV10 relaxation in a fixed cell, 3 runs (10 atoms, 170 k-points, spin-polarised, cell with vacuum, 4 steps): 19 to 31 s each on 16 vCPUs (AMD EPYC), summing to 75 s.", "r²SCAN+rVV10 single point with band energies, 3 runs (10 atoms, 170 k-points, spin-polarised, cell with vacuum): from 20 s (bands at 60 k-points) to 40 s (bands at 178 k-points) on 16 vCPUs (AMD EPYC), summing to 93 s.", "Together these used 2.5 vCPU-hours."]}}